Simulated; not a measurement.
{"formula": "SrN2", "space_group": "I4/mmm", "property": "plasma frequency and Fermi velocity", "method": {"name": "r²SCAN", "program": "The DFT code and BoltzTraP2 26.3.1", "known_error": "In our tests on 28 metals, its plasma frequencies missed the measured ones by 13% in the median and were mostly too high, most of all in the magnets Fe and FeSn, at 1.7 and 2.6 times the measured."}, "notes": ["BoltzTraP2 interpolated the bands from 495 irreducible k-points. The sums over the Fermi surface are at 300 K, without spin–orbit coupling. The plasma frequency is Drude's, unscreened. All electrons are taken to have one mean free path λ, which isn't calculated. Correlations that make electrons heavier are left out.", "These are the figures of the magnetic order that is given, and can change much with that order.", "The remaining notes are on the crystal's structure and ground state.", "The measured crystal that matches it was made under high pressure, and may be only metastable at normal pressure.", "r²SCAN makes azides too stable beside N₂. So an azide can seem stable though the real one would release energy by giving off N₂."], "caution": "Some of these results are doubtful; see the notes after them.", "values": {"plasma_frequency_eV": 0.37, "rms_fermi_velocity_1e5_m_per_s": 1.73, "resistivity_times_mean_free_path_1e-16_ohm_m2": 718, "lowest_plasma_frequency_eV": 0.27, "highest_plasma_frequency_eV": 0.52, "resistivity_times_mean_free_path_along_best_axis_1e-16_ohm_m2": 440, "resistivity_times_mean_free_path_along_worst_axis_1e-16_ohm_m2": null}, "structure": {"cell": {"a": 3.832, "c": 6.302}, "sites": [["Sr", "2a", 0, 0, 0], ["N", "4e", 0, 0, 0.4001]], "relaxed_in": "r²SCAN", "starting_structure": "a measured one from the Crystallography Open Database"}, "ground_state": {"method": "r²SCAN", "program": "dft", "energy_above_hull_meV_per_atom": 0, "magnetic_order": "antiferromagnetic"}, "notes_on_the_results": {"notes": ["The plasma frequency is 0.27 eV in the ab plane and 0.52 along c, with a root mean square of 0.37.", "The resistivity times λ is 1100 × 10⁻¹⁶ Ω m² in the ab plane and 440 along c, with a harmonic mean of 718. A product of over 999 isn't given as a value, since it is only rough, and the k-mesh's noise can make it far too low.", "In this method it has few carriers, whose number rests on a slight overlap of the bands, so these figures are only rough.", "The remaining notes are on the crystal's structure and ground state.", "Only some starts reach its moments, and DFT often gives such a metal moments that the real one lacks, so this one's may not be real.", "The ground state's bands, in r²SCAN, touch or overlap only slightly, and that functional can close a real gap."]}, "run_times": {"this_property": ["r²SCAN single point with band energies (6 atoms, 968 k-points, bands at 84 k-points, spin-polarised): 25 s on 4 vCPUs (AMD EPYC).", "r²SCAN single point with band energies, 4 runs (6 atoms, 968 k-points, spin-polarised): from 5 s (bands at 220 k-points) to 14 s (bands at 320 k-points) on 16 vCPUs (AMD EPYC), summing to 32 s.", "BoltzTraP2, band interpolation and Boltzmann transport, 3 runs (6 atoms, 8 bands): from 4 s (84 irreducible k-points) to 4 s (495 irreducible k-points) on 4 vCPUs (AMD EPYC), summing to 12 s.", "Together these used 11 vCPU-minutes."]}}